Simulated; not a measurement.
{"formula": "Na8Mn4O11", "space_group": "P1", "property": "band gap", "method": {"name": "HSE06, without phonons or spin–orbit coupling", "program": "dft", "known_error": "In our tests on 44 magnetic insulators of 3d metals, HSE06 missed the measured gap, mostly an edge of absorption, by 0.7 eV on average, and was usually too wide."}, "notes": ["Whether the gap is direct is left open, since the calculated cell is nearly 2 copies of a smaller one, whose bands it folds together.", "Excitations within a partly filled d shell can absorb light far below this gap.", "The remaining notes are on the crystal's structure and ground state.", "r²SCAN+U can choose the wrong magnetic order, or give one to a crystal that really has none."], "values": {"band_gap_eV": 3.03, "gap_type": null, "least_direct_gap_eV": null, "sizes_of_the_largest_moments_within_atomic_spheres_μB": {"Mn": 3.23}}, "structure": {"cell": {"a": 5.295, "b": 5.629, "c": 9.129, "alpha": 72.16, "beta": 85.23, "gamma": 80.51}, "sites": [["Na", "1a", 0, 0, 0], ["Na", "1a", 0.0039, 0.4237, 0.6285], ["Na", "1a", 0.0096, 0.7215, 0.3127], ["Na", "1a", 0.2514, 0.466, 0.0566], ["Na", "1a", 0.4851, 0.8884, 0.1411], ["Na", "1a", 0.5229, 0.5583, 0.4778], ["Na", "1a", 0.5534, 0.1945, 0.8031], ["Na", "1a", 0.7613, 0.972, 0.5609], ["Mn", "1a", 0.2618, 0.1478, 0.3926], ["Mn", "1a", 0.2689, 0.8307, 0.7207], ["Mn", "1a", 0.7315, 0.6252, 0.9044], ["Mn", "1a", 0.755, 0.299, 0.2287], ["O", "1a", 0.0988, 0.1177, 0.2111], ["O", "1a", 0.1751, 0.8193, 0.5218], ["O", "1a", 0.3547, 0.1769, 0.5822], ["O", "1a", 0.3794, 0.845, 0.9097], ["O", "1a", 0.4115, 0.4482, 0.2774], ["O", "1a", 0.6024, 0.9987, 0.338], ["O", "1a", 0.6056, 0.6, 0.7179], ["O", "1a", 0.6643, 0.289, 0.027], ["O", "1a", 0.8417, 0.6204, 0.1019], ["O", "1a", 0.9131, 0.3277, 0.4078], ["O", "1a", 0.9167, 0.8992, 0.7916]], "relaxed_in": "r²SCAN+U (U = 1.7 eV on Mn)", "starting_structure": "a calculated one from the Open Quantum Materials Database"}, "ground_state": {"method": "r²SCAN+U", "program": "dft", "energy_above_hull_meV_per_atom": 20, "band_gap_eV": 1.88, "magnetic_order": "ferrimagnetic"}, "notes_on_the_results": {"notes": ["The remaining notes are on the crystal's structure and ground state.", "Its opposed Mn moments are equal, as in an antiferromagnet, and it counts as ferrimagnetic only because no symmetry relates their sites."]}, "run_times": {"this_property": ["HSE06 single point with band energies (23 atoms, 32 k-points, bands at 6 k-points, spin-polarised): 75 s on 16 vCPUs (AMD EPYC)."]}}